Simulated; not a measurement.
{"formula": "TlHg3F7", "space_group": "C2/m", "property": "Bader charges", "method": {"name": "r²SCAN, with Bader's analysis of the density", "program": "our DFT code", "known_error": "In our tests on over 100 crystals, our DFT code's and VASP's mean charges of an element differed by 0.01 e in the median, and by about 0.3 e at most, in perchlorates, where our DFT code's match a calculation with all the electrons."}, "notes": ["A Bader charge is not an oxidation state: in a salt it's usually smaller, and in an alloy it also counts how the atoms share the space.", "Our own script averages the atoms' charges, and gives any maximum of the density on a bond between two like atoms of a non-metal or metalloid to those atoms.", "The values leave out spin–orbit coupling.", "The remaining notes are on the crystal's structure and ground state.", "Without spin–orbit coupling, the gap in r²SCAN of a halide of Tl or Pb is typically about 10% too narrow."], "values": {"mean_charges_e": {"Tl": 0.93, "Hg": 1.33, "F": -0.7}, "mean_basin_volumes_Å3": {"Tl": 27.4, "Hg": 18.2, "F": 13.9}}, "structure": {"cell": {"a": 7.613, "b": 8.373, "c": 6.202, "beta": 115}, "sites": [["Tl", "2a", 0, 0, 0], ["Hg", "2b", 0, 0.5, 0], ["Hg", "4h", 0, 0.2667, 0.5], ["F", "2c", 0, 0, 0.5], ["F", "4i", 0.3731, 0, 0.2712], ["F", "8j", 0.1608, 0.2859, 0.2449]], "relaxed_in": "r²SCAN", "starting_structure": "a calculated one from the Alexandria database"}, "ground_state": {"method": "r²SCAN", "program": "our DFT code", "energy_above_hull_meV_per_atom": 36, "magnetic_order": "none"}, "run_times": {"this_property": ["Our DFT code, r²SCAN single point with Bader charges (11 atoms, 245 k-points): 34 s on 4 vCPUs (Intel Xeon)."]}}